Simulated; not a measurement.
{"formula": "Tl3PaV2S6", "space_group": "C2/m", "property": "magnetic ordering temperature, exchange couplings and magnons", "method": {"name": "r²SCAN fit to collinear orders' energies, with a classical Monte Carlo", "program": "The DFT code and UppASD 6.0.2", "known_error": "On insulators in our tests, it came within a quarter of the measured ordering temperature for 8 of 17, and was mostly too high."}, "notes": ["These values belong to the calculated collinear order, which may well not be the real one, and another order would have others.", "The couplings are from the energies of collinear orders, with the relaxed crystal held. 14 runs were made, in cells of up to 24 atoms. The k-meshes have 36 to 80 points.", "The Curie–Weiss temperature is much rougher than an ordering temperature, and can have the wrong sign where couplings compete.", "A coupling's neighbours are the number of such pairs that an atom of its first site has, on average.", "With the same couplings, quantum spins S would have mean-field and Curie–Weiss temperatures (S + 1)/S times as large as these classical ones.", "The values leave out spin–orbit coupling.", "The remaining notes are on the crystal's structure and ground state.", "Few compounds of Pa have been made, so a missing competing phase is likelier than usual.", "r²SCAN can choose the wrong magnetic order, or give one to a crystal that really has none."], "caution": "Some of these results are doubtful; see the notes after them.", "structure": {"cell": {"a": 6.449, "b": 11.17, "c": 7.926, "beta": 105.77}, "sites": [["Tl", "2a", 0, 0, 0], ["Tl", "4g", 0, 0.3361, 0], ["Pa", "2d", 0, 0.5, 0.5], ["V", "4h", 0, 0.1671, 0.5], ["S", "4i", 0.2155, 0, 0.6862], ["S", "8j", 0.2363, 0.3268, 0.6896]], "relaxed_in": "r²SCAN", "starting_structure": "a calculated one from the Alexandria database"}, "values": {"neel_temperature_K": null, "mean_field_temperature_K": null, "curie_weiss_temperature_K": -74, "model_keeps_the_order": null, "magnon_bandwidth_meV": null, "mean_spins_with_what_they_induce_μB": {"V": 3.0}, "chief_couplings": [{"pair": "V–V", "distance_Å": 3.72, "neighbours": 2, "spins": "opposed", "J_meV": -10.9}, {"pair": "V–V", "distance_Å": 3.73, "neighbours": 1, "spins": "opposed", "J_meV": -8.0}, {"pair": "V–V", "distance_Å": 6.45, "neighbours": 4, "spins": "parallel", "J_meV": 0.8}, {"pair": "V–V", "distance_Å": 7.44, "neighbours": 1, "spins": "opposed", "J_meV": 7.4}]}, "ground_state": {"method": "r²SCAN", "program": "dft", "energy_above_hull_meV_per_atom": 1, "magnetic_order": "antiferromagnetic"}, "notes_on_the_results": {"notes": ["They are fitted to E = −Σ J e·e over pairs of unit vectors, so a positive J favours parallel spins. There are 6 couplings, out to 7.9 Å, which take in those of longer bonds. Of the couplings, 2 are too small to tell from none, and taken as none. The fit has no separate term for one bond within that reach, at 7.45 Å, so its coupling is either missing or taken in by others. The fit misses the energies by 0.91 meV per spin, where those energies span 26 meV per spin. So large a misfit could hide weak couplings that matter, so the results are rough.", "All of one atom's couplings add up to: V +25.7 meV. In such a sum each counts as positive where it favours this order. In the model, parallel spins lie 22 meV per spin above this order, with the structure held.", "Cooled in UppASD, the model ends in a spiral or canted state, 0.91 meV per spin below this order. That gain is 6.6% of the cooled state's energy. In that state the V–V pairs at 3.72 Å that are opposed in this order have a mean cosine of −0.84, and the V–V pairs at 7.44 Å that are opposed in this order have a mean cosine of +0.14. The gain is under twice what the fit misses its own energies by, so it doesn't show which state is really lower.", "In a classical Monte Carlo (UppASD) the cooled state orders at 28 K, against 106 K in mean field. Since that state isn't the collinear order that was calculated, neither of its temperatures is given as a value. In one direction its order has next to no stiffness, since its layers or chains are hardly coupled or since couplings cancel, and a lone layer or chain of such spins never quite orders. So the Monte Carlo's figure is only an estimate: the temperature at which the order spreads across the finite sample that was simulated, or across one of its layers. Whether and where the real crystal orders would depend on its anisotropy and on quantum fluctuations, which are left out.", "The remaining notes are on the crystal's structure and ground state.", "Without a U, the gap in r²SCAN of a compound with moments on an open d shell can be several times too narrow."]}, "run_times": {"this_property": ["r²SCAN single point, 2 runs (12 atoms, 80 k-points, spin-polarised): 40 to 60 s each on 4 vCPUs (Intel Xeon).", "r²SCAN single point, 12 runs (24 atoms, spin-polarised): from 15 s to 27 s (both of those: 36 k-points) on 16 vCPUs (Intel Xeon), summing to 4.4 min.", "UppASD, classical Heisenberg Monte Carlo temperature scan with the model's ground state (2 spins and 8 couplings per cell, supercells of some thousands of spins): 70 s on 16 vCPUs (AMD EPYC).", "Together these used 96 vCPU-minutes."]}}